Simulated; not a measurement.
{"formula": "TaNb14Al", "space_group": "P4/mmm", "property": "relaxed structure and formation energy", "method": {"name": "r²SCAN", "program": "dft", "known_error": "On alloys and other crystals with few anions or none in our tests, it missed measured formation enthalpies by 0.05 eV per atom and volumes by 1.5% on average. Its competing phases and elements may have used any of our builds. Put on one zero, their energies agreed within 0.13 meV per atom in nine of ten, but about one magnetic run in fifty ended in another state."}, "notes": ["A learned potential took the relaxation's first steps, and DFT finished it. No distortion of lower symmetry was looked for, except any that an order of spins or orbitals brings, so the crystal may be unstable against one.", "The values with spin–orbit coupling rest on a further run, with no atom moved. All the others leave it out.", "The hull is built from a list of measured and predicted phases of these elements, in the same method. Most of those were relaxed by a learned potential and then loosely by DFT, which in a few left the potential's cell as it was.", "In our tests the cohesive energies of 22 transition metals missed by 0.4 eV per atom on average, and a compound carries its elements' errors in proportion.", "The states at the Fermi level are averaged over about 0.1 eV.", "A label such as Nb1 counts that element's sites, in the structure's order.", "The formation energy is relative to bcc Ta, bcc Nb and fcc Al.", "Our list of phases has no other structure of this formula, so none was compared."], "values": {"formation_energy_eV_per_atom": -0.042, "energy_above_hull_meV_per_atom": 25, "cohesive_energy_eV_per_atom": 6.39, "band_gap_eV": 0.0, "states_at_fermi_level_per_eV_per_atom": 1.2, "unenhanced_sommerfeld_coefficient_mJ_per_K2_per_mol_of_atoms": 2.83, "density_g_per_cm3": 8.73, "volume_Å3_per_atom": 17.93, "magnetic_order": "none", "formation_energy_with_spin_orbit_eV_per_atom": -0.042, "band_gap_with_spin_orbit_eV": 0.0, "states_at_fermi_level_with_spin_orbit_per_eV_per_atom": 1.2, "dimensions_of_bonding": 3, "is_polar": false, "nearest_neighbours_Å": {"Nb–Nb": 2.83, "Ta–Nb": 2.85, "Nb–Al": 2.88}, "neighbours": {"Ta": "14 Nb (8 at 2.85 and 6 at 3.30 Å)", "Nb1": "12 Nb (8 at 2.83 and 4 at 3.30 Å) and 2 Ta at 3.30 Å", "Nb2": "12 Nb (8 at 2.86 and 4 at 3.30 Å) and 2 Al at 3.30 Å", "Nb3": "14 Nb (8 at 2.85 and 6 at 3.30 Å)", "Nb4": "10 Nb (8 at 2.87 and 2 at 3.30 Å), 2 Ta at 3.30 Å and 2 Al at 3.30 Å", "Nb5": "12 Nb (6 at 2.83 to 2.87 and 6 at 3.26 to 3.34 Å), 1 Ta at 2.85 Å and 1 Al at 2.88 Å", "Al": "14 Nb (8 at 2.88 and 6 at 3.30 Å)"}, "lowest_mixture_of_other_formulas": [{"formula": "TaNb6Al", "space_group": "Pm-3", "share_of_atoms": 0.5, "formation_energy_eV_per_atom": -0.133, "structure_is_from": "Alexandria"}, {"formula": "Nb", "share_of_atoms": 0.5}], "energy_above_that_mixture_meV_per_atom": 25}, "structure": {"cell": {"a": 6.593, "c": 6.598}, "sites": [["Ta", "1a", 0, 0, 0], ["Nb", "1b", 0, 0, 0.5], ["Nb", "1d", 0.5, 0.5, 0.5], ["Nb", "2e", 0, 0.5, 0.5], ["Nb", "2f", 0, 0.5, 0], ["Nb", "8r", 0.2479, 0.2479, 0.2528], ["Al", "1c", 0.5, 0.5, 0]], "relaxed_in": "r²SCAN", "before_relaxation": {"source": "a calculated one from the Alexandria database", "space_group": "P4/mmm", "cell": {"a": 6.619, "c": 6.622}, "sites": [["Ta", "1a", 0, 0, 0], ["Nb", "1b", 0, 0, 0.5], ["Nb", "1d", 0.5, 0.5, 0.5], ["Nb", "2e", 0, 0.5, 0.5], ["Nb", "2f", 0, 0.5, 0], ["Nb", "8r", 0.2484, 0.2484, 0.2521], ["Al", "1c", 0.5, 0.5, 0]]}}, "notes_on_the_results": {"notes": ["The relaxed crystal is itself among the listed phases, one from Alexandria.", "No lower state came from starting with parallel or opposed spins."]}, "run_times": {"relaxation_and_ground_state": ["The learned potential PET-MAD, first guess at the structure, which DFT may not use (16 atoms): 22 s on 4 vCPUs (Intel Xeon).", "r²SCAN single point, 13 runs (16 atoms): from 13 s (108 k-points, light settings) to 38 s (108 k-points, spin-polarised, light settings) on 4 vCPUs (Intel Xeon), summing to 5.6 min.", "r²SCAN single point (16 atoms, 686 k-points): 15 s on 16 vCPUs (AMD EPYC).", "r²SCAN relaxation (16 atoms, 128 k-points, 5 steps): 14 s on 16 vCPUs (AMD EPYC).", "r²SCAN single point with band energies (16 atoms, 150 k-points, bands at 98 k-points): 13 s on 16 vCPUs (AMD EPYC).", "r²SCAN single point with density of states (16 atoms, 5×5×5 k-mesh, 10×10×10 k-mesh for the density of states): 8 s on 16 vCPUs (AMD EPYC).", "r²SCAN+SOC single point with density of states (16 atoms, 5×5×5 k-mesh, 10×10×10 k-mesh for the density of states): 37 s on 16 vCPUs (AMD EPYC).", "Together these used 47 vCPU-minutes."]}}